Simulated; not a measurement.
{"formula": "YFe2CP", "space_group": "Cmcm", "property": "magnetic ground state among collinear orders", "method": {"name": "r²SCAN", "program": "dft", "known_error": "On metals of V to Ni other than oxides and halides in our tests, it told rightly whether a magnet has a net moment or is an antiferromagnet in 82 of 96, made strong magnets' net moments 14% too large on average, and gave moments to 13 of 22 that have no magnetic order. Its competing phases and elements may have used any of our builds. Put on one zero, their energies agreed within 0.13 meV per atom in nine of ten, but about one magnetic run in fifty ended in another state."}, "notes": ["The moments are spins alone, and a site's is that within a sphere whose radius is about 0.4 of its atom's shortest bond.", "r²SCAN puts the magnetic metals Cr, Fe and Co too low in energy beside many of their compounds, so one that has been made can seem unstable, most of all where that element is among its competing phases.", "Plain r²SCAN's moments in the antiferromagnetic metals that we tested were about right where the measured ones are large, but 1 to 2 μB too high where those are about 2 μB or less. Plain r²SCAN also gives moments, small or large, to many metals that have no magnetic order."], "caution": "Some of these results are doubtful; see the notes after them.", "structure": {"cell": {"a": 3.582, "b": 10.696, "c": 6.936}, "sites": [["Y", "4c", 0, 0.4595, 0.25], ["Fe", "8f", 0, 0.1671, 0.0547], ["C", "4a", 0, 0, 0], ["P", "4c", 0, 0.7349, 0.25]], "relaxed_in": "r²SCAN", "starting_structure": "a calculated one from the Alexandria database"}, "values": {"magnetic_order": "antiferromagnetic", "kind_of_order_is_decided_in_this_method": true, "net_moment_μB_per_formula_unit": 0.0, "site_moments_μB": {"Fe": [2.06, -2.06]}, "list_of_orders": [{"order": "the ground state's order (spins opposed in none of the Fe–Fe pairs at 2.63 Å, all at 2.71 Å and all at 3.65 Å)", "energy_meV_per_magnetic_atom": -291}, {"order": "spins opposed in none of the Fe–Fe pairs at 2.63 Å, none at 2.71 Å and all at 3.65 Å", "energy_meV_per_magnetic_atom": -149}, {"order": "spins opposed in all of the Fe–Fe pairs at 2.63 Å, all at 2.71 Å and all at 3.65 Å", "energy_meV_per_magnetic_atom": -131}, {"order": "spins opposed in all of the Fe–Fe pairs at 2.63 Å, none at 2.71 Å and all at 3.65 Å", "energy_meV_per_magnetic_atom": -122}, {"order": "parallel spins (1.6 μB on Fe)", "energy_meV_per_magnetic_atom": 0}]}, "ground_state": {"method": "r²SCAN", "program": "dft", "energy_above_hull_meV_per_atom": 115}, "notes_on_the_results": {"notes": ["By their coarse meshes of k-points, the list's energies can be several meV off.", "Spins are parallel out to 2.63 Å, and opposed in all of the Fe–Fe pairs at 2.71 Å and in none at 3.58 Å.", "This is the lowest state found from 26 collinear starts. The list's distances and energies, per Fe, are from rougher runs with fewer k-points, on one structure close to the final one. With the two compared states relaxed and with the full k-points, this state lies 271 meV per Fe below parallel spins. The list leaves out further states, from −98 up."]}}